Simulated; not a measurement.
{"layers_of": "EtCp", "formula": "C7H9", "series": "Only the coverage changes.", "abbreviations": {"EtCp": "ethylcyclopentadienyl, C7H9"}, "face": "Ru(10-15)", "about": "Part of a network of reactions for the thermal atomic layer deposition of Ru on itself. The slab was cut from the crystal at rev-vdW-DF2's lattice (a = 2.711, c = 4.276 Å), and is 7.2 Å thick, with its lowest 50% of atoms held. It has narrow (0001) terraces, between steps of both close-packed sorts. In rev-vdW-DF2's tests of this slab with Cl, CO and an adatom, a finer k-mesh than the energies' moved an energy of adsorption by up to 0.01 eV (0.6%), a wider cell (where the site was the same) by 0.01 eV (0.6%), and more held layers by 0.13 eV (7.0%), where the percentages are of those energies' mean size.", "method": "Plane-wave PAW DFT in our DFT code. rev-vdW-DF2 made the structures and vibrations, from starts that learned potentials proposed, and r²SCAN+rVV10, optB88-vdW and RPBE are single points on those structures. optB88-vdW is close kin to rev-vdW-DF2, so their agreement shows little. RPBE has no dispersion, so it binds large fragments too weakly, to the slab and to each other. A star marks what is adsorbed. Energies are electronic, with no zero-point energy unless they say so. PET-MAD ran with D3 dispersion. The slab is Ru80, with its lowest 40 atoms held, in a cell of 1.35 nm² by 27.5 Å, with a dipole correction. Its k-mesh is 2×2 shifted for structures and 3×3 for energies, which are extrapolated from a Gaussian smearing of 0.2 eV. Each energy had a search for lower electronic states. rev-vdW-DF2's also tested for a magnet, and the other methods have spin only where it found one. Each layer is the lowest that was found with every copy whole and touching the slab, and with no atom of the slab over about 1.8 Å from its site. It has to repeat with the cell, so an order that doesn't fit is missed. Copies may not come within bonding distance, of about 1.25 single bonds, except by metal, Si or B atoms, or as bare P. Nothing here tests a layer against breaking up, or against a compound of the film. The cell holds only a few copies, and some counts can't pack evenly in it. So where the binding jumps, and by how much, depends on the cell as well as on the ligand. ", "known_errors": ["Against 9 binding energies of H, O and small molecules on Ru, Rh and Ir, derived from measurements, the mean absolute error was 0.33 eV (29% of the mean size) in rev-vdW-DF2, 0.49 (43%) in r²SCAN+rVV10, 0.33 (29%) in optB88-vdW and 0.29 (25%) in RPBE. In rev-vdW-DF2, all of them were too strong. RPBE's error is mostly that of NH₃ and two alkanes, which it binds too weakly or not at all. In rev-vdW-DF2, 7 differences between them of over 0.2 eV (0.61 on average) were 25% off, and 100% had the right sign. So rev-vdW-DF2 missed our pass mark (0.2 eV and 25%, with differences under 50% off and 85% right in sign). Trends between faces are barely tested. No measured case had a halogen, a precursor or a large ligand, or was on Mo or a compound.", "Against the 7 densest layers seen in vacuum on Ru and Rh, the mean absolute error was 0.10 of a layer (17% of the mean size) in rev-vdW-DF2, 0.14 (23%) in r²SCAN+rVV10, 0.10 (17%) in optB88-vdW and 0.08 (14%) in RPBE. Ours end where one more molecule binds by under 30 kT, partly at assumed temperatures, and Cl's and Br's were 56% and 31% too dense in rev-vdW-DF2, though slow sticking may limit the measured ones. Against 2 measured falls of binding with coverage on Ru, the mean absolute error was 0.18 eV (41% of the mean size) in rev-vdW-DF2, 0.15 (34%) in r²SCAN+rVV10, 0.18 (40%) in optB88-vdW and 0.07 (16%) in RPBE. So rev-vdW-DF2 met our pass mark (20% in the layers, and 0.2 eV and 50% in the falls). No measured case was of a large ligand, or on Mo or a compound.", "For 42 random fragments and faces, a search twice as long from another seed differed by 0.010 eV a copy on average over 216 counts (4% of their mean change with coverage), and 0.24 at worst, where no atom of the slab had moved by over 0.8 Å. Where one had, it was 0.037 eV a copy on average over 69 counts (11% of their mean change with coverage), and 0.23 at worst.", "In 54 random cases with no spin in the narrower cells, VASP's r²SCAN+rVV10 gave the changes in a copy's mean energy with coverage within 0.011 eV of this program's on average (2.4% of their mean size), and 0.05 eV at worst."], "search": "At each count the learned potential PET-MAD began 64 to 112 relaxations, of ordered and random arrangements and of changes to the lowest. Another learned potential also ranked the lowest, with short anneals. DFT relaxed up to 5 of each count, and a lower one may exist.", "reaction": "7 CH4(g) → (EtCp)* + 9.5 H2(g)", "how_to_read": "A further copy's energy is the mean for those added since the row before. Structures have z from the clean slab's highest atom, and leave out H. Distances between copies leave out H.", "clean_face_in_rev-vdW-DF2": {"sides_Å": [[12.57, 0.0], [-1.17, 10.78]], "repeats_of_its_smallest_cell": 4, "work_function_eV": 4.87, "highest_atoms_Å": "Ru 11.09 9.38 -2.29; Ru 11.38 6.69 -2.30; Ru 11.67 3.99 -2.30; Ru 11.97 1.30 -2.30; Ru 3.05 8.51 -1.58; Ru 3.34 5.82 -1.58; Ru 3.63 3.12 -1.58; Ru 3.93 0.43 -1.58; Ru 9.04 7.80 -1.49; Ru 9.34 5.10 -1.49; Ru 9.63 2.41 -1.49; Ru 8.75 10.49 -1.49; Ru 0.99 6.92 -0.91; Ru 1.29 4.23 -0.91; Ru 1.58 1.53 -0.91; Ru 0.70 9.62 -0.91; Ru 6.67 8.90 -0.76; Ru 6.97 6.21 -0.76; Ru 7.26 3.52 -0.76; Ru 7.55 0.82 -0.76; Ru 11.30 8.04 -0.15; Ru 11.60 5.35 -0.15; Ru 11.89 2.65 -0.15; Ru 11.01 10.74 -0.15; Ru 4.74 7.33 0.00; Ru 5.03 4.64 0.00; Ru 5.32 1.94 0.00; Ru 4.44 10.03 0.00"}, "layers": [{"copies": 1, "per_nm²": 0.7, "each_further_copy_eV": {"rev-vdW-DF2": 4.26, "r²SCAN+rVV10": 4.85, "optB88-vdW": 4.33, "RPBE": 6.76, "range": "2.50 eV, 50% of their mean size (0.59 eV without RPBE)", "signs": "agree"}, "in_rev-vdW-DF2": {"copies_by_their_bonds": {"C to 1 Ru (×5)": 1}, "bonds_to_the_slab_Å": {"C–Ru": "2.15 to 2.47"}, "mean_bader_charge_e": -0.34, "work_function_eV": 4.26, "largest_move_of_a_slab_atom_Å": 0.09, "structure_Å": "C 2.44 9.56 2.77; C 3.43 8.41 2.86; C 4.72 8.62 2.10; C 5.71 7.58 1.89; C 6.97 8.23 1.51; C 6.77 9.64 1.52; C 5.37 9.91 1.91"}}, {"copies": 2, "per_nm²": 1.5, "each_further_copy_eV": {"rev-vdW-DF2": 4.53, "r²SCAN+rVV10": 5.13, "optB88-vdW": 4.53, "RPBE": 6.97, "range": "2.44 eV, 46% of their mean size (0.60 eV without RPBE)", "signs": "agree"}, "mean_of_all_copies_eV": {"rev-vdW-DF2": 4.39, "r²SCAN+rVV10": 4.99, "optB88-vdW": 4.43, "RPBE": 6.86}, "in_rev-vdW-DF2": {"copies_by_their_bonds": {"C to 1 Ru (×4); C to 2 Ru": 1, "C to 1 Ru (×4)": 1}, "bonds_to_the_slab_Å": {"C–Ru": "2.13 to 2.48"}, "to_the_nearest_other_copy_Å": "3.87", "mean_bader_charge_e": -0.35, "work_function_eV": 3.87, "largest_move_of_a_slab_atom_Å": 0.1, "structure_Å": "C 4.32 6.21 3.08; C 5.77 5.81 2.84; C 5.99 4.64 1.91; C 5.29 3.36 2.03; C 6.24 2.26 1.88; C 7.53 2.87 1.52; C 7.38 4.29 1.50; C 1.34 11.55 2.76; C 1.03 10.08 2.52; C -0.40 9.77 2.17; C -1.49 10.70 2.12; C -2.67 9.96 1.76; C -2.34 8.53 1.78; C -0.93 8.43 2.05"}}, {"copies": 3, "per_nm²": 2.2, "each_further_copy_eV": {"rev-vdW-DF2": 4.67, "r²SCAN+rVV10": 5.27, "optB88-vdW": 4.64, "RPBE": 7.51, "range": "2.87 eV, 52% of their mean size (0.63 eV without RPBE)", "signs": "agree"}, "mean_of_all_copies_eV": {"rev-vdW-DF2": 4.49, "r²SCAN+rVV10": 5.08, "optB88-vdW": 4.5, "RPBE": 7.08}, "in_rev-vdW-DF2": {"copies_by_their_bonds": {"C to 1 Ru (×4)": 2, "C to 1 Ru (×4); C to 2 Ru": 1}, "bonds_to_the_slab_Å": {"C–Ru": "2.12 to 2.47"}, "to_the_nearest_other_copy_Å": "3.24 to 3.54", "mean_bader_charge_e": -0.37, "work_function_eV": 3.68, "largest_move_of_a_slab_atom_Å": 0.09, "structure_Å": "C -4.96 10.41 2.73; C -4.24 9.15 2.28; C -2.77 9.29 2.08; C -2.02 10.50 2.07; C -0.63 10.17 1.90; C -0.52 8.70 1.90; C -1.86 8.18 2.03; C 6.18 5.84 4.14; C 5.50 5.87 2.76; C 5.87 4.68 1.90; C 7.26 4.47 1.47; C 7.56 3.07 1.48; C 6.34 2.34 1.88; C 5.31 3.34 2.06; C 2.18 4.27 3.93; C 1.95 4.55 2.43; C 0.53 4.26 2.07; C -0.06 2.95 2.02; C -1.48 3.12 1.89; C -1.76 4.56 1.89; C -0.50 5.24 2.08"}}, {"copies": 4, "per_nm²": 3.0, "each_further_copy_eV": {"rev-vdW-DF2": 5.34, "r²SCAN+rVV10": 6.05, "optB88-vdW": 5.28, "RPBE": 8.17, "range": "2.89 eV, 47% of their mean size (0.77 eV without RPBE)", "signs": "agree"}, "mean_of_all_copies_eV": {"rev-vdW-DF2": 4.7, "r²SCAN+rVV10": 5.32, "optB88-vdW": 4.69, "RPBE": 7.35}, "in_rev-vdW-DF2": {"copies_by_their_bonds": {"C to 1 Ru (×5)": 3, "C to 1 Ru (×3)": 1}, "bonds_to_the_slab_Å": {"C–Ru": "2.12 to 2.50"}, "to_the_nearest_other_copy_Å": "3.17 to 3.26", "mean_bader_charge_e": -0.37, "work_function_eV": 3.59, "largest_move_of_a_slab_atom_Å": 0.11, "structure_Å": "C 1.77 3.69 4.02; C 1.60 3.44 2.52; C 0.18 3.64 2.09; C -0.49 4.93 1.98; C -1.89 4.67 1.76; C -2.05 3.21 1.74; C -0.81 2.62 2.12; C 4.30 6.56 4.50; C 3.89 6.58 3.02; C 5.07 6.31 2.12; C 6.12 7.25 1.82; C 7.31 6.48 1.41; C 6.97 5.08 1.50; C 5.60 4.95 1.97; C 8.33 0.25 4.01; C 8.07 0.10 2.50; C 6.65 0.38 2.14; C 5.53 -0.51 2.26; C 4.34 0.28 2.14; C 4.69 1.67 2.15; C 6.13 1.74 2.10; C 13.60 8.76 4.05; C 13.44 8.39 2.57; C 12.10 8.81 2.04; C 10.90 8.02 2.07; C 9.82 8.88 1.74; C 10.25 10.26 1.82; C 11.69 10.23 1.95"}}, {"copies": 5, "per_nm²": 3.7, "each_further_copy_eV": {"rev-vdW-DF2": 8.1, "r²SCAN+rVV10": 8.96, "optB88-vdW": 7.94, "RPBE": 10.81, "range": "2.87 eV, 32% of their mean size (1.02 eV without RPBE)", "signs": "agree"}, "mean_of_all_copies_eV": {"rev-vdW-DF2": 5.38, "r²SCAN+rVV10": 6.05, "optB88-vdW": 5.34, "RPBE": 8.04}, "in_rev-vdW-DF2": {"copies_by_their_bonds": {"C to 1 Ru (×4)": 2, "C to 1 Ru (×2); C to 3 Ru; H to 2 Ru": 1, "C to 1 Ru (×5)": 1, "C to 1 Ru (×2)": 1}, "bonds_to_the_slab_Å": {"C–Ru": "2.11 to 2.46", "H–Ru": "1.89 to 2.00"}, "to_the_nearest_other_copy_Å": "3.02 to 3.28", "mean_bader_charge_e": -0.38, "work_function_eV": 3.67, "largest_move_of_a_slab_atom_Å": 0.15, "structure_Å": "C 7.59 8.36 5.28; C 7.07 9.01 4.00; C 7.44 8.27 2.74; C 7.80 8.85 1.48; C 8.26 7.77 0.61; C 7.99 6.53 1.33; C 7.54 6.89 2.63; C 10.80 10.93 4.47; C 10.20 10.22 3.25; C 11.23 9.87 2.21; C 12.29 10.70 1.72; C 13.40 9.85 1.24; C 12.95 8.46 1.46; C 11.63 8.48 2.04; C 8.04 2.00 3.31; C 7.29 3.33 3.25; C 5.98 3.28 2.53; C 5.25 2.08 2.27; C 3.94 2.45 1.78; C 3.85 3.91 1.81; C 5.13 4.41 2.28; C 1.10 4.84 4.27; C 0.67 5.51 2.96; C -0.29 4.68 2.16; C -0.12 3.23 2.04; C -1.42 2.64 1.85; C -2.32 3.73 1.60; C -1.68 4.97 1.95; C 3.52 11.04 5.30; C 2.63 10.63 4.11; C 3.20 9.48 3.33; C 4.26 9.41 2.36; C 4.50 7.98 2.11; C 3.56 7.25 2.90; C 2.78 8.17 3.60"}}, {"copies": 6, "per_nm²": 4.4, "each_further_copy_eV": {"rev-vdW-DF2": 8.72, "r²SCAN+rVV10": 9.5, "optB88-vdW": 8.71, "RPBE": 11.88, "range": "3.17 eV, 33% of their mean size (0.79 eV without RPBE)", "signs": "agree"}, "mean_of_all_copies_eV": {"rev-vdW-DF2": 5.94, "r²SCAN+rVV10": 6.63, "optB88-vdW": 5.91, "RPBE": 8.68}, "in_rev-vdW-DF2": {"copies_by_their_bonds": {"C to 1 Ru (×4); C to 2 Ru": 1, "C to 1 Ru (×2); C to 2 Ru": 1, "C to 1 Ru; C to 2 Ru; H to 1 Ru": 1, "C to 1 Ru; C to 2 Ru; C to 3 Ru; H to 1 Ru": 1, "C to 1 Ru (×4)": 1, "C to 1 Ru": 1}, "bonds_to_the_slab_Å": {"C–Ru": "2.05 to 2.48", "H–Ru": "1.94 to 1.99"}, "to_the_nearest_other_copy_Å": "3.06 to 3.11", "mean_bader_charge_e": -0.45, "work_function_eV": 3.73, "largest_move_of_a_slab_atom_Å": 0.18, "structure_Å": "C 8.10 8.82 3.60; C 7.14 8.75 2.40; C 7.77 8.85 1.01; C 8.77 9.99 0.85; C 10.07 9.39 1.32; C 9.93 7.92 1.28; C 8.59 7.63 0.71; C 3.70 7.73 5.37; C 4.97 7.40 4.57; C 4.66 6.57 3.36; C 4.93 5.22 3.25; C 4.17 4.66 2.15; C 3.43 5.76 1.57; C 3.79 6.97 2.27; C -1.34 7.65 5.81; C -0.83 8.50 4.64; C -0.40 7.71 3.44; C 0.22 8.27 2.30; C 0.53 7.23 1.37; C 0.05 5.99 1.96; C -0.52 6.33 3.22; C 8.63 4.60 4.47; C 8.65 5.31 3.10; C 8.90 4.35 1.99; C 10.16 3.82 1.63; C 9.95 2.56 0.90; C 8.48 2.38 0.76; C 7.86 3.54 1.43; C 6.97 0.63 5.06; C 7.25 0.96 3.59; C 6.05 0.69 2.73; C 5.47 -0.57 2.38; C 4.19 -0.33 1.77; C 3.98 1.12 1.75; C 5.15 1.72 2.36; C 13.59 4.24 5.88; C 14.15 4.05 4.47; C 13.37 3.08 3.63; C 13.67 2.70 2.33; C 12.75 1.63 1.89; C 11.90 1.40 3.06; C 12.26 2.26 4.06"}}], "denser_layers": "With 7 copies PET-MAD's relaxations left no such layer: two copies came within bonding distance (32 starts). DFT didn't try that count. Beyond 4 in the cell further copies bind over 3.5 eV more weakly than a lone one in rev-vdW-DF2, so those rows are forced packings. A real layer may saturate well before that.", "whether_the_methods_agree_on_further_copies": {"margin_eV": 0.05, "on_each_member's_sign": {"agree": 6, "disagree": 0}, "on_each_pair's_order": {"agree": 15, "disagree": 0}}, "run_times": ["a search for a fragment's layers with the learned potential PET-MAD (208 atoms): 7,218 s on 16 vCPUs (AMD EPYC).", "anneals by molecular dynamics, and relaxations with a learned potential, and not DFT, 6 runs (96 to 176 atoms): 106 to 125 s each on one shared H100.", "relaxations with a learned potential, and not DFT, 6 runs (96 to 176 atoms): 2 to 3 s each on one shared H100.", "rev-vdW-DF2 relaxation of a slab in our DFT code, 27 runs (80 to 176 atoms): 45 to 810 s each on 16 vCPUs (AMD EPYC).", "rev-vdW-DF2 single point on a slab in our DFT code, with a search for lower electronic states, 8 runs (80 to 176 atoms): 48 to 1,151 s each on 16 vCPUs (AMD EPYC).", "r²SCAN+rVV10 single point on a slab in our DFT code, with a search for lower electronic states, 7 runs (80 to 176 atoms): 263 to 483 s each on 16 vCPUs (AMD EPYC).", "optB88-vdW single point on a slab in our DFT code, with a search for lower electronic states, 7 runs (80 to 176 atoms): 48 to 157 s each on 16 vCPUs (AMD EPYC).", "RPBE single point on a slab in our DFT code, with a search for lower electronic states, 7 runs (80 to 176 atoms): 57 to 114 s each on 16 vCPUs (AMD EPYC)."]}